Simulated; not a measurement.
{"material": "amorphous SiO₂/largely crystalline HfO₂ with an oxide layer of 50% Dy and 50% P", "family": "dipole layers between amorphous silica and largely crystalline hafnia", "design": {"dopant": "Dy", "codopant": "P", "share": 50}, "added_cations_1e14_per_cm2": {"Dy": 3.63, "P": 3.63}, "method": "Learned potentials made this structure. NEP89 quenched the two films, and PET-MAD relaxed them, and then, with every mass set to 25 u, melted the middle of the stack at 5000 K, held it at 3200 K for 4.5 ps, cooled it to 1400 K in 9 ps and then to 100 K, and relaxed it. r²SCAN in our DFT code at 500 eV (PAW, Γ point, dipole correction) then relaxed it for up to 12 steps, towards 0.12 eV/Å. Atoms tagged 0 stayed where the potentials put them, and those tagged 2 moved as one body. The undoped stacks' and crystalline oxides' values were calculated beforehand in our DFT code, with the same PAW files. A threshold shift is the vacuum step of a blank, which is the same stack with a layer of HfO₂, less this stack's. The learned potential is poor for open 4f shells, so it melted Y in place of Dy, and only the DFT relaxation tells the two apart. There Dy is trivalent, with its 4f electrons held in the core, so their levels are left out of the gap. In trials with P alone, no chain of bonds joined the silica to the hafnia in 3 of 16 cells. The shift of such a cell is that of two separate faces with the oxide between them, and not of a bonded gate stack.", "check_against_measurements": "This method missed its check: for six elements, differences between mean shifts were 0.32 V off, where 0.25 was allowed and predicting no change gives 0.44. That supports a large change's direction, and not its size. The other quantities are unchecked. Measured with Dy alone, in other stacks: about −0.25 V from a 1 nm cap, of which an unknown share reached the interface (Van Elshocht et al., Journal of Vacuum Science and Technology B 27, 209, 2009). No measured shift was compared for P.", "limits": "There is no silicon channel, gate metal or fixed charge, and the layer was put at the interface by hand. The potentials have no explicit long-range electrostatics. PET-MAD's energies favour large dipoles more than r²SCAN's do, so it probably exaggerates differences between layers. The slab's free faces can set its gap. The melt's height is fixed by an assumed volume for each oxide, which the added thickness mostly repeats.", "note": "This is one small glass. Its step scatters from glass to glass by 0.6 to 1.2 V, depending on the layer, so only the mean of many is a prediction. A state's shares are as our DFT code divides it among the atoms, and another division would give other shares.", "caution": "Some of these results are doubtful; see the notes after them.", "zero_of_the_shifts": "The blank only adds HfO₂ to HfO₂, which should shift nothing, yet its vacuum step lies 0.26 ± 0.05 V from that of the stack with no layer, for an unknown cause. So the zero of these shifts is unsure by about that much, and those from the blank were mostly more negative than the measured ones. This layer's mean shift is negative from the blank and positive from the stack with no layer, so the calculation doesn't show which way it moves a threshold.", "threshold_shift_of_all_cells_V": {"mean": -0.204, "standard_error": 0.08, "cells": 128, "mean_from_the_stack_with_no_layer": 0.061}, "r2SCAN": {"vacuum_step_hafnia_less_silica_eV": -0.07, "slab_gap_eV": 3.923, "highest_filled_state_shares": {"O": 0.95, "Si": 0.0, "Hf": 0.05, "P": 0.0, "Dy": 0.0}, "lowest_empty_state_shares": {"O": 0.68, "Si": 0.19, "Hf": 0.11, "P": 0.01, "Dy": 0.02}, "threshold_shift_V": -1.02, "largest_force_left_eV_per_angstrom": 0.097, "dopants": {"Dy": {"effective_coordination_number": 5.27, "oxygen_bond_angstrom": 2.25, "share_of_its_oxygens_on_Si": 0.05, "share_of_its_oxygens_on_Hf": 0.75}, "P": {"effective_coordination_number": 3.93, "oxygen_bond_angstrom": 1.536, "share_of_its_oxygens_on_Si": 0.19, "share_of_its_oxygens_on_Hf": 0.56}}, "Si_O_Si_bridges": 45, "oxygens_on_one_Si": 6, "O_O_bonds": 0}, "structure_from_the_learned_potentials": {"cell_angstrom": [10.5, 10.5, 30.0], "elements": "O O O Si O O Si Si O O O O O O Si O O Si Si O O O Si O O Si Si Si Si O O O Si Si O O O O O O O O O Si O Si O O O O O O Si Si Si O Si O Si O Si O O Si O Si Si O O O O O O O Hf Hf O O O Hf O O O Hf O Hf Hf O O O O Hf O Hf O O Hf O Hf O Hf O O Hf O Hf O O O O O O Hf O O O O Hf Hf Hf O O O O O Hf O Hf O O O Hf Hf Hf O O Hf O Hf O O O O O P P O Dy O O Dy O O Dy Dy O P O O O O O O O P O O O", "tags": "010101000100110001111001111100000010100001110011001100111000000011110011212111122111122221111111211112222122122221112211222111121211211221221121111111111111111111111111", "positions_angstrom": [[1.491, 1.993, 8.85], [2.452, 4.137, 10.186], [9.067, 2.102, 5.344], [7.782, 9.45, 13.081], [9.126, 8.83, 7.502], [3.658, 8.39, 12.716], [10.117, 4.784, 8.226], [3.852, 3.66, 6.513], [1.049, 8.034, 7.568], [5.04, 8.654, 10.095], [8.272, 7.332, 5.501], [5.706, 0.946, 8.071], [7.547, 2.264, 9.686], [0.408, 10.097, 9.102], [5.2, 6.271, 7.128], [8.322, 10.027, 5.306], [3.523, 3.583, 8.073], [0.717, 0.973, 9.857], [2.363, 4.338, 11.775], [0.316, 2.461, 13.51], [9.018, 8.731, 12.198], [2.605, 4.09, 5.601], [10.39, 8.672, 8.504], [1.603, 0.771, 11.257], [9.213, 6.168, 11.766], [8.892, 2.957, 10.343], [6.52, 8.909, 10.6], [9.759, 4.776, 12.369], [1.323, 4.971, 5.975], [8.034, 4.657, 5.698], [4.728, 7.453, 6.122], [4.507, 6.543, 8.575], [7.152, 0.854, 8.822], [3.943, 8.838, 6.418], [2.743, 7.581, 10.383], [4.949, 4.838, 6.423], [9.699, 4.309, 9.721], [9.481, 3.463, 7.522], [6.614, 1.457, 5.625], [8.233, 0.871, 7.603], [0.058, 4.29, 5.236], [7.251, 10.079, 9.757], [0.816, 4.624, 11.994], [3.903, 7.894, 9.252], [1.112, 4.947, 7.603], [1.286, 8.006, 5.956], [9.89, 1.679, 10.403], [3.712, 1.846, 10.229], [4.82, 10.1, 5.991], [6.773, 6.34, 7.389], [3.783, 3.67, 16.025], [10.025, 7.793, 9.827], [9.26, 3.594, 5.904], [5.319, 1.043, 6.481], [2.816, 2.864, 9.282], [1.939, 9.882, 13.867], [3.033, 1.495, 11.672], [9.29, 6.03, 7.586], [9.034, 8.709, 5.877], [0.013, 8.662, 5.228], [8.076, 6.075, 6.505], [2.578, 8.879, 5.567], [1.52, 6.485, 5.478], [8.101, 0.973, 5.98], [7.455, 7.597, 10.451], [2.708, 7.23, 11.997], [8.971, 7.559, 11.044], [1.343, 7.304, 12.867], [3.565, 8.89, 7.996], [4.25, 2.17, 6.085], [3.841, 0.408, 12.598], [8.756, 3.583, 11.854], [6.926, 5.404, 24.066], [7.8, 7.184, 16.487], [4.214, 5.641, 24.166], [0.596, 6.692, 14.598], [8.14, 4.835, 18.539], [1.466, 7.296, 16.235], [9.114, 4.274, 16.264], [4.331, 1.738, 24.205], [8.238, 0.289, 24.208], [8.468, 7.326, 19.606], [7.475, 4.003, 20.99], [6.449, 0.121, 18.78], [5.824, 8.825, 17.791], [6.996, 7.331, 23.38], [1.432, 3.597, 22.597], [5.292, 7.354, 24.599], [0.012, 3.521, 24.185], [6.205, 10.183, 20.642], [0.356, 7.209, 20.831], [9.811, 0.393, 17.531], [8.488, 0.217, 19.102], [4.449, 8.848, 20.647], [8.312, 1.38, 21.764], [3.18, 7.379, 21.577], [9.588, 9.111, 24.001], [2.929, 2.403, 18.998], [1.301, 7.307, 18.204], [9.859, 5.054, 13.989], [8.303, 2.457, 20.035], [8.055, 8.089, 24.772], [8.341, 6.214, 22.235], [9.204, 5.141, 23.76], [5.721, 1.988, 22.772], [1.234, 3.675, 19.02], [2.745, 2.148, 23.124], [4.924, 5.428, 22.351], [6.42, 2.082, 19.32], [2.36, 5.054, 23.603], [3.009, 0.03, 24.365], [8.513, 9.045, 22.291], [6.416, 3.91, 22.618], [4.095, 10.187, 19.141], [3.583, 9.961, 22.089], [2.272, 4.417, 20.704], [10.287, 6.801, 24.246], [4.204, 8.968, 23.835], [0.032, 3.297, 15.204], [2.207, 0.526, 18.999], [4.661, 3.688, 24.68], [5.522, 0.049, 24.326], [8.049, 3.328, 23.664], [0.353, 5.617, 18.746], [5.5, 7.204, 20.252], [9.446, 5.742, 20.392], [2.558, 5.138, 17.658], [9.416, 1.833, 23.542], [2.438, 10.318, 17.137], [0.236, 0.383, 24.153], [5.072, 5.01, 19.004], [3.876, 5.893, 20.348], [6.858, 0.148, 22.7], [4.313, 9.827, 16.838], [0.481, 1.607, 18.649], [2.907, 7.381, 24.061], [1.718, 0.252, 22.632], [1.377, 3.232, 16.808], [1.324, 6.858, 22.854], [5.829, 8.802, 22.432], [0.422, 1.884, 22.107], [0.058, 5.127, 22.208], [0.866, 8.827, 22.968], [1.325, 10.267, 20.653], [8.106, 3.862, 17.334], [2.479, 4.295, 16.386], [8.355, 0.358, 13.466], [6.676, 6.699, 18.47], [8.595, 2.463, 17.855], [6.462, 9.374, 12.147], [4.94, 3.099, 17.962], [7.355, 8.591, 14.439], [3.058, 7.423, 19.045], [9.744, 9.04, 20.43], [10.46, 0.454, 13.716], [4.292, 9.657, 14.759], [8.299, 8.332, 15.678], [8.483, 9.641, 16.457], [3.213, 5.68, 12.181], [10.179, 1.328, 15.765], [6.701, 3.823, 16.789], [5.34, 0.925, 17.136], [10.006, 3.629, 20.088], [2.894, 2.931, 12.441], [3.391, 9.704, 13.539], [9.662, 8.037, 14.963], [1.69, 4.873, 15.14], [0.261, 9.173, 18.315]]}, "structure_after_r2SCAN": {"cell_angstrom": [10.5, 10.5, 30.0], "elements": "O O O Si O O Si Si O O O O O O Si O O Si Si O O O Si O O Si Si Si Si O O O Si Si O O O O O O O O O Si O Si O O O O O O Si Si Si O Si O Si O Si O O Si O Si Si O O O O O O O Hf Hf O O O Hf O O O Hf O Hf Hf O O O O Hf O Hf O O Hf O Hf O Hf O O Hf O Hf O O O O O O Hf O O O O Hf Hf Hf O O O O O Hf O Hf O O O Hf Hf Hf O O Hf O Hf O O O O O P P O Dy O O Dy O O Dy Dy O P O O O O O O O P O O O", "tags": "010101000100110001111001111100000010100001110011001100111000000011110011212111122111122221111111211112222122122221112211222111121211211221221121111111111111111111111111", "positions_angstrom": [[1.491, 1.993, 8.85], [2.439, 4.141, 10.178], [9.067, 2.102, 5.344], [7.755, 9.452, 13.039], [9.126, 8.83, 7.502], [3.649, 8.37, 12.676], [10.117, 4.784, 8.226], [3.852, 3.66, 6.513], [1.049, 8.034, 7.568], [5.028, 8.66, 10.071], [8.272, 7.332, 5.501], [5.706, 0.946, 8.071], [7.532, 2.265, 9.671], [0.41, 10.096, 9.089], [5.2, 6.271, 7.128], [8.322, 10.027, 5.306], [3.523, 3.583, 8.073], [0.71, 0.973, 9.849], [2.341, 4.335, 11.771], [0.287, 2.445, 13.447], [8.98, 8.717, 12.152], [2.605, 4.09, 5.601], [10.39, 8.672, 8.504], [1.6, 0.77, 11.23], [9.181, 6.143, 11.706], [8.88, 2.949, 10.334], [6.508, 8.902, 10.574], [9.731, 4.771, 12.345], [1.323, 4.971, 5.975], [8.034, 4.657, 5.698], [4.728, 7.453, 6.122], [4.507, 6.543, 8.575], [7.152, 0.854, 8.822], [3.943, 8.838, 6.418], [2.72, 7.572, 10.358], [4.949, 4.838, 6.423], [9.697, 4.296, 9.71], [9.481, 3.463, 7.522], [6.614, 1.457, 5.625], [8.233, 0.871, 7.603], [0.058, 4.29, 5.236], [7.253, 10.068, 9.73], [0.79, 4.619, 11.962], [3.89, 7.89, 9.25], [1.112, 4.947, 7.603], [1.286, 8.006, 5.956], [9.87, 1.668, 10.368], [3.717, 1.852, 10.223], [4.82, 10.1, 5.991], [6.773, 6.34, 7.389], [3.767, 3.673, 15.902], [10.017, 7.784, 9.809], [9.26, 3.594, 5.904], [5.319, 1.043, 6.481], [2.813, 2.866, 9.287], [1.91, 9.847, 13.793], [3.026, 1.491, 11.662], [9.29, 6.03, 7.586], [9.034, 8.709, 5.877], [0.013, 8.662, 5.228], [8.076, 6.075, 6.505], [2.578, 8.879, 5.567], [1.52, 6.485, 5.478], [8.101, 0.973, 5.98], [7.433, 7.586, 10.398], [2.678, 7.221, 11.977], [8.943, 7.545, 11.012], [1.307, 7.298, 12.824], [3.565, 8.89, 7.996], [4.25, 2.17, 6.085], [3.829, 0.391, 12.565], [8.728, 3.573, 11.834], [6.872, 5.427, 23.979], [7.727, 7.166, 16.411], [4.16, 5.664, 24.079], [0.573, 6.678, 14.575], [8.058, 4.803, 18.445], [1.393, 7.276, 16.213], [9.061, 4.245, 16.189], [4.276, 1.762, 24.119], [8.184, 0.313, 24.121], [8.415, 7.321, 19.518], [7.433, 4.025, 20.912], [6.404, 0.138, 18.708], [5.797, 8.824, 17.738], [6.941, 7.355, 23.293], [1.378, 3.62, 22.51], [5.238, 7.377, 24.512], [-0.043, 3.544, 24.098], [6.117, 10.236, 20.563], [0.324, 7.22, 20.679], [9.751, 0.391, 17.474], [8.43, 0.209, 19.037], [4.407, 8.862, 20.581], [8.259, 1.399, 21.671], [3.114, 7.385, 21.476], [9.534, 9.135, 23.914], [2.892, 2.378, 18.911], [1.214, 7.309, 18.197], [9.82, 5.05, 13.948], [8.252, 2.482, 19.957], [8.0, 8.113, 24.686], [8.287, 6.237, 22.148], [9.15, 5.164, 23.673], [5.667, 2.011, 22.686], [1.2, 3.666, 18.932], [2.69, 2.171, 23.037], [4.87, 5.451, 22.264], [6.368, 2.104, 19.219], [2.306, 5.077, 23.516], [2.954, 0.053, 24.278], [8.459, 9.068, 22.204], [6.362, 3.933, 22.531], [4.01, 10.137, 19.036], [3.523, 9.979, 21.998], [2.222, 4.404, 20.607], [10.233, 6.824, 24.159], [4.149, 8.991, 23.748], [-0.016, 3.268, 15.148], [2.142, 0.517, 18.904], [4.607, 3.712, 24.593], [5.468, 0.072, 24.239], [7.995, 3.351, 23.577], [0.285, 5.592, 18.642], [5.45, 7.21, 20.188], [9.39, 5.741, 20.308], [2.501, 5.046, 17.586], [9.361, 1.856, 23.456], [2.368, 10.33, 17.037], [0.182, 0.407, 24.066], [5.032, 5.019, 18.913], [3.847, 5.888, 20.278], [6.804, 0.171, 22.613], [4.248, 9.808, 16.813], [0.426, 1.61, 18.554], [2.853, 7.405, 23.974], [1.663, 0.275, 22.545], [1.383, 3.14, 16.677], [1.269, 6.882, 22.767], [5.774, 8.826, 22.346], [0.366, 1.91, 22.017], [0.004, 5.154, 22.11], [0.811, 8.851, 22.882], [1.258, 10.28, 20.567], [8.037, 3.83, 17.246], [2.45, 4.241, 16.293], [8.344, 0.354, 13.408], [6.619, 6.706, 18.404], [8.539, 2.437, 17.766], [6.436, 9.381, 12.106], [4.881, 3.102, 17.878], [7.308, 8.582, 14.372], [2.996, 7.364, 18.938], [9.696, 9.055, 20.366], [10.445, 0.433, 13.701], [4.259, 9.636, 14.718], [8.248, 8.308, 15.61], [8.452, 9.617, 16.375], [3.196, 5.676, 12.162], [10.126, 1.308, 15.689], [6.647, 3.767, 16.676], [5.255, 0.915, 17.07], [9.962, 3.631, 19.998], [2.875, 2.926, 12.426], [3.371, 9.684, 13.499], [9.603, 7.989, 14.894], [1.644, 4.858, 15.076], [0.21, 9.194, 18.249]]}, "notes_on_the_results": {"known_limit": "Where our DFT code holds a lanthanide's 4f shell in the core, it uses pslibrary's PAW files with an added f projector. That projector was set by agreement with VASP, so a repeat in VASP isn't wholly independent. "}, "run_times": ["melt and quench of 2 cells with the learned potential PET-MAD, 64 runs (168 atoms): 2,572 to 6,268 s each on 4 vCPUs (AMD EPYC, Intel Xeon).", "r²SCAN relaxation in our DFT code, 128 runs (168 atoms): 143 to 1,090 s each on 16 vCPUs (AMD EPYC, Intel Xeon).", "HSE06 single point in our DFT code, 4 runs (168 atoms): 658 to 1,428 s each on 16 vCPUs (AMD EPYC, Intel Xeon)."]}